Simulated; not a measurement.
{"formula": "Cs2LiAlBi2", "space_group": "Ibam", "property": "spin–orbit splittings at the band edges", "method": {"name": "r²SCAN with spin–orbit coupling", "program": "dft", "known_error": "In our tests on 11 semiconductors with no atom heavier than tellurium, r²SCAN's split-off energies were typically 5% under the measured ones (in Carrier and Wei, arXiv:cond-mat/0403409), while its gaps are usually too narrow, and its spin splittings have had only one test against measurement (Sakano et al., arXiv:1205.3005)."}, "notes": ["The bands, and so the gap, were made self-consistent with spin–orbit coupling, with no atom moved.", "The crystal has an inversion, which with time reversal keeps every level twofold, so no band's spins are split.", "Coordinates of k are in the reciprocal axes of the conventional cell.", "The remaining notes are on the crystal's structure and ground state.", "Without spin–orbit coupling, the gap in r²SCAN+rVV10 of a compound of Pb, Bi or Po can be far wider than the real one, as it is in PbTe and Bi₂Te₃.", "With spin–orbit coupling a gap in r²SCAN+rVV10 is usually too narrow, so it needn't be nearer the real one than the gap without."], "values": {"r²SCAN_gap_without_the_coupling_eV": 1.18, "r²SCAN_gap_with_the_coupling_eV": 0.62, "valence_top_at": "zone-boundary point k = (0, 1, 0)", "conduction_bottom_at": "Γ", "valence_spin_splitting_meV": 0, "valence_spin_splitting_coefficient_α_eV_Å": 0, "conduction_spin_splitting_meV": 0, "conduction_spin_splitting_coefficient_α_eV_Å": 0}, "structure": {"cell": {"a": 7.089, "b": 17.36, "c": 7.034}, "sites": [["Cs", "8j", 0.2318, 0.1724, 0], ["Li", "4a", 0, 0, 0.25], ["Al", "4b", 0.5, 0, 0.25], ["Bi", "8j", 0.2265, 0.4128, 0]], "relaxed_in": "r²SCAN+rVV10", "starting_structure": "a calculated one from the Alexandria database"}, "ground_state": {"method": "r²SCAN+rVV10", "program": "dft", "energy_above_hull_meV_per_atom": 0, "magnetic_order": "none"}, "notes_on_the_results": {"notes": ["Without the coupling, neither edge is a threefold level that lies clear of the other bands, so no split-off energy is given."]}, "run_times": {"this_property": ["r²SCAN single point, 2 runs (12 atoms): 7 s (24 k-points) and 26 s (120 k-points) on 4 vCPUs.", "r²SCAN single point with band energies (12 atoms, 24 k-points, bands at 45 k-points): 5 s on 16 vCPUs (AMD EPYC).", "r²SCAN single point with band energies (12 atoms, 24 k-points, bands at 18 k-points): 23 s on 4 vCPUs (Intel Xeon).", "r²SCAN+SOC single point with band energies (12 atoms, 24 k-points, with a search for the band edges over many further k-points): 18 s on 16 vCPUs (AMD EPYC).", "Together these used 9.9 vCPU-minutes."]}}